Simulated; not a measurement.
{"formula": "Cu2GeS3", "space_group": "Imm2", "property": "point defect", "of": {"defect": "Ge vacancy"}, "method": {"name": "HSE06 supercell at one k-point, with the atoms held where r²SCAN left them after a search in PBEsol, and corrected for its size", "program": "VASP 6.6.1, with our DFT code for the band gap and the permittivities, and pydefect 0.10.1 for the correction", "known_error": "This sort of defect wasn't checked systematically, but donors' levels deeper than 0.1 eV were 0.3 eV from measured ones on average, and anion vacancies' 0.5 eV; those tests had no host whose gap r²SCAN closes."}, "notes": ["Charges from +2 to −4 were calculated, in a supercell of 54 atoms whose images lie 11.1 Å apart. There, at one mean-value k-point, away from Γ, VASP relaxed 47 defect structures with PBEsol, and then, with r²SCAN, the best at each charge that the defect held. A relaxation stops, often at its first step in the second functional, once it is predicted to gain under 4 meV more in the first or 8 meV in the second, and that gain is counted. One that runs out of steps may have up to 50 meV left. The size correction (after Kumagai and Oba) uses a static permittivity of 9.1 to 12.6 by axis, from our DFT code's perturbation theory with r²SCAN. That functional gives this crystal next to no gap, so the permittivity is a rough one, from a coarse k-mesh that avoids the points of high symmetry, and with the response to a field in HSE06.", "At a charge of −2 or above, the vacancy's holes can bond the anions around it in many ways. So further starting structures brought those anions together, or moved one towards the empty site. The most promising new structures, if any, were also relaxed in r²SCAN, and count where it finds them clearly lower. A still lower one isn't ruled out.", "Only the nearest neighbours are listed, so longer bonds may be left out.", "The remaining notes are on the crystal's structure and ground state.", "r²SCAN puts Cu's and Ag's filled d levels too high, so such a compound's gap is typically 0.6 to 1.1 eV too narrow, and can close."], "caution": "Some of these results are doubtful; see the notes after them.", "values": {"host_band_gap_eV": 0.65, "stable_charges": [0], "further_charges_may_be_stable": true, "transition_levels": []}, "structure": {"cell": {"a": 3.748, "b": 11.105, "c": 5.277}, "sites": [["Cu", "4d", 0, 0.3334, 0], ["Ge", "2a", 0, 0, 0.0304], ["S", "2b", 0, 0.5, 0.2591], ["S", "4d", 0, 0.1678, 0.2562]], "relaxed_in": "r²SCAN", "starting_structure": "a calculated one from the Materials Project"}, "ground_state": {"method": "r²SCAN", "program": "our DFT code", "energy_above_hull_meV_per_atom": 11, "magnetic_order": "none"}, "notes_on_the_results": {"notes": ["VASP then ran HSE06 on three of the defect's structures and on the perfect cell, with the atoms held. Those are the states that were stable in r²SCAN or might become so, and the hybrid hasn't tested any other charge. The valence-band top is the perfect cell's highest level, moved by r²SCAN's step from its k-point to the true top, and the gap of 0.6 eV is HSE06's by our DFT code.", "The defect is neutral at every Fermi level, with no level found in the gap. No positive state was found to be stable in the gap. No negative state was found to be stable in the gap (though the crossing (0/−2) lies only 0.08 eV inside the conduction band).", "Counting from the valence-band top, the study from r²SCAN's energies, in the same gap, has (0/−1) at 0.19 eV; (−1/−2) at 0.35 eV.", "At a charge of 0, one S atom nearby moves 2.0 Å, into the empty site, and then has 2 S at 2.09 to 2.13 Å.", "The study in r²SCAN has these doubts, which the hybrid hasn't tested. With the Fermi level at the conduction-band bottom, Cu on Ge's site and a distant vacancy of Cu together cost 1.4 eV less, so there this vacancy may turn into such a pair.", "In r²SCAN the crystal's bands meet or nearly do, so its step to the valence-band top is rough.", "Another form of this crystal is 2 meV per atom lower, so this one may be unstable to a distortion that this supercell can't hold."]}, "run_times": {"this_property": ["Our DFT code, r²SCAN single point (6 atoms, 72 k-points): 6 s on 4 vCPUs (AMD EPYC).", "Our DFT code, HSE06 single point with band energies, 2 runs (6 atoms, 135 k-points): 45 s (bands at 2 k-points) and 61 s (bands at 4 k-points) on 16 vCPUs (AMD EPYC).", "Our DFT code, HSE06 single point (6 atoms, 135 k-points): 24 s on 16 vCPUs (AMD EPYC).", "Our DFT code, r²SCAN single point with band energies (6 atoms, 243 k-points, bands at 4 k-points): 8 s on 4 vCPUs (AMD EPYC).", "Our DFT code, r²SCAN DFPT permittivity and Born charges with their ground state, stopped by an error (6 atoms, 72 k-points): 63 s on 16 vCPUs (AMD EPYC).", "Our DFT code, HSE06 DFPT permittivity and Born charges with their ground state (6 atoms, 72 k-points): 11 min on 16 vCPUs (AMD EPYC).", "Our DFT code, r²SCAN DFPT Γ-point phonons with their ground state (6 atoms, 72 k-points): 5.8 min on 4 vCPUs (AMD EPYC).", "pydefect, finite-size charge corrections, 44 runs: 2 to 4 s each on 4 vCPUs, summing to 97 s.", "Its runs, timed or not, include those on the perfect crystal, and the semilocal search for the defect's structures."]}}